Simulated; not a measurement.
{"formula": "HoAu2", "space_group": "I4/mmm", "property": "relaxed structure and ground state", "method": {"name": "OFR2", "program": "VASP 6.6.1", "in_general": "The crystal is relaxed with density functional theory in VASP, a plane-wave PAW code, using OFR2, a meta-GGA functional that takes the density's Laplacian in place of the orbitals' kinetic energy, with spin. DFT starts from a learned potential's guess (PET-MAD or PET-OMat) where that lies near the starting structure, and from the starting structure too where the guess goes far. A few collinear magnetic orders are tried wherever a moment survives, and the relaxation keeps the starting symmetry unless such an order lowers it. All this is at 0 K, for perfectly ordered crystals, without zero-point energy, spin–orbit coupling, a Hubbard U or long-range dispersion forces. VASP gives the energies, forces and stresses, and our own optimiser moves the atoms and the cell, with the stress corrected for the finite cutoff. In our tests 14 of 17 magnets with up to four atoms gave a result, for 4 to 38 core-hours each, and most larger ones hadn't after three hours on 16 CPUs. Its stress missed its energy's slope by enough to move the volumes of elemental H, Mn and Fe by 4 to 5%, and its forces on Zr were noisy by up to 0.08 eV/Å. Two elements that it doesn't take here converged in it to energies that seem too low by over 0.1 eV per atom, and a compound could do the same.", "caveats": ["Holding 4f in the core can leave false steps in formation energy against La and Lu, which keep it in the valence. We haven't measured them in OFR2. A frozen 4f shell overstates the lanthanides' contraction. In our r²SCAN tests against measured cells, insulators' volumes were typically 2% too large with Pr or Nd and 1 to 2% too small with Dy to Tm, against 0.5% too large with Y, La or Lu.", "In our tests this functional took one or more elements, which it isn't run on, to energies that seem too low by over 0.1 eV per atom. A compound could do the same.", "Our PAW files hold the 4f electrons of Ho in the core, as those of a trivalent ion, so its 4f moments and levels are left out unless a method treats that shell by name."]}, "notes": ["Ho is calculated as trivalent, with its 4f electrons held in the core, so their moment and levels are left out.", "Holding 4f in the core can leave false steps in formation energy against La and Lu, which keep it in the valence. We haven't measured them in OFR2. A frozen 4f shell overstates the lanthanides' contraction. In our r²SCAN tests against measured cells, insulators' volumes were typically 2% too large with Pr or Nd and 1 to 2% too small with Dy to Tm, against 0.5% too large with Y, La or Lu."], "values": {"volume_Å3_per_atom": 20.0, "density_g_per_cm3": 15.47, "formation_energy_eV_per_atom": -0.919, "band_gap_eV": 0.0, "magnetic_order_without_4f_moments": "none"}, "structure": {"cell": {"a": 3.673, "c": 8.894}, "sites": [["Ho", "2a", 0, 0, 0], ["Au", "4e", 0, 0, 0.3348]], "relaxed_in": "OFR2", "starting_structure": "a measured one from the Crystallography Open Database", "before_relaxation": {"space_group": "I4/mmm", "cell": {"a": 3.677, "c": 8.94}, "sites": [["Ho", "2a", 0, 0, 0], ["Au", "4e", 0, 0, 0.333]]}}, "measured": ["Measured at an unlisted temperature: a = 3.677 Å and c = 8.940 Å (Atoji, The Journal of Chemical Physics, 1972; COD 1510419). The relaxed volume is 0.7% smaller. In the measured cell, the relaxed fractional coordinates put every atom within 0.02 Å of its measured place."], "notes_on_the_results": {"notes": ["Relaxed HoAu₂: space group I4/mmm, 3 atoms in the primitive cell, 20.00 Å³ per atom, 15.47 g/cm³", "Neighbours: Ho has 10 Au at 2.98 Å and 4 Ho at 3.67 Å. Au has 5 Au (1 at 2.94 and 4 at 3.00 Å) and 5 Ho at 2.98 Å.", "Formation energy: −0.919 eV per atom, from hcp Ho (space group P6_3/mmc) and fcc Au (space group Fm-3m).", "Magnetism: no moments. No lower state came from starting with parallel spins. Ho's 4f moment is left out, since its 4f electrons are held in the core.", "Band gap (OFR2): none, so it is a metal. The density of states at the Fermi level, averaged over about 0.1 eV, is 0.33 per eV per atom."]}, "run_times": {"this_calculation": ["VASP, OFR2 single point, 3 runs (3 atoms, light settings): from 31 s (75 k-points, spin-polarised) to 79 s (400 k-points, spin-polarised) on 4 vCPUs, summing to 2.8 min.", "The learned potential PET-OMat, finite-difference Hessian to precondition DFT's relaxation, 2 runs (3 atoms): 8 to 10 s each on 4 vCPUs (AMD EPYC).", "VASP, OFR2 relaxation (3 atoms, 400 k-points, 3 steps): 2.6 min on 4 vCPUs (Intel Xeon).", "VASP, OFR2 relaxation (3 atoms, 1,944 k-points, 3 steps): 3.5 min on 16 vCPUs (AMD EPYC).", "VASP, OFR2 single point with band energies (3 atoms, 864 k-points, bands at 172 k-points): 88 s on 16 vCPUs (AMD EPYC).", "Together these used 1.7 vCPU-hours."]}}